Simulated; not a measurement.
{"material": "P6₄22 TaSi₂(0001) on Pnma PdSi(101)", "family": "joints between two conductors", "design": {"substrate": "PdSi", "film": "TaSi2", "fit": 1}, "method": "One abrupt interface between two stoichiometric slabs in vacuum, at 0 K, with the film strained to the substrate. Indices are on the axes of each space group's standard setting. Each crystal was relaxed beforehand in r²SCAN+rVV10 in VASP. The learned potential PET-MAD ranked its faces and endings, and with D3 chose the arrangement, and but for magnetic metals and some other magnets set the film's thinning and inner displacements and each slab's far face, which DFT holds as they are. r²SCAN+rVV10 in our DFT code (PAW, 480 eV, dipole correction) relaxed up to 6 Å on each side of the interface, and the same atoms of each slab alone, for up to three pairs of endings. The values are those of the pair with the highest work of separation less the cost of its two cuts, which is the potential's less what the bare slabs gain in DFT.", "check_against_measurements": {"summary": "The works were compared with published values for 30 pairs. The 6 pairs of solid elements, whose values rest on estimated surface energies, were 0.27 J/m² off (root mean square), but the 24 of a metal on a carbide, nitride or boride, mostly measured as liquid drops and then raised by 28% (the median by which the solid metals' calculated surface energies exceed their liquids' measured surface tensions), were 1.3 J/m² too high on average, and their differences hardly beat predicting none (1.15 against 1.26 J/m²). The work functions of 41 faces, nearly all of elements, were 0.31 eV off, and 0.11 eV too low on average. Works between other compounds, and the distance, are unchecked. About a fifth of the library was added after this comparison: most of its magnets, ordered alloys and semimetals, every crystal of over 24 atoms, and those with Pr, Nd or a noble gas.", "properties": {"work of separation": {"bar": "missed, with an error in a change of 1.18 J/m², against a bar of 0.45 and 1.44 for predicting no change", "least_change_taken_as_resolved": "1.45 J/m²"}, "contact potential": {"bar": "missed, with an error in a change of 0.41 eV, against a bar of 0.30 and 0.82 for predicting no change", "least_change_taken_as_resolved": "0.45 eV"}}}, "warnings": ["Nothing tests how far the two crystals would react in time, or whether this interface could be grown. Other faces, endings or oxygen contents can give very different values."], "substrate": {"formula": "PdSi", "space_group": "Pnma", "lattice_lengths_A": [5.599, 3.411, 6.148], "face": "(101)", "cells_in_the_ending": 1, "outer_planes_before_relaxing": "Pd₂Si, Si at 0.9 Å, Si at 1.7 Å, Pd₂Si at 2.5 Å", "on_the_relaxed_bare_face": "each element's outermost atom lies at a depth of 0.0 Å for Pd and 0.1 Å for Si", "bare_work_function_eV": 4.89}, "film": {"formula": "TaSi2", "space_group": "P6_422", "lattice_lengths_A": [4.767, 4.767, 6.553], "face": "(0001)", "cells_in_the_ending": 1, "outer_planes_before_relaxing": "TaSi₂, TaSi₂ at 2.2 Å", "on_the_relaxed_bare_face": "each element's outermost atom lies at a depth of 0.0 Å for Si and 0.2 Å for Ta", "note": "The lattice lengths are the unstrained crystal's, and the bare levels the strained film's.", "bare_work_function_eV": 4.24}, "fit": "6 cells of TaSi₂(0001) on 4 of PdSi(101), with [1-100] along [10-1], in 113.5 Å² and 204 atoms; the film is strained by +0.7% and −4.6% in the plane and +1.0% along its normal", "values": {"work_of_separation_J_per_m2": 3.14, "shortest_distance_across_A": 2.35, "contact_potential_eV": -0.65}, "standard_errors": {}, "definitions": {"work_of_separation_J_per_m2": "The energy to part the interface into two relaxed slabs, with the film still strained.", "shortest_distance_across_A": "The shortest distance between an atom of the substrate and one of the film.", "contact_potential_eV": "The film's work function less the substrate's, on the bare faces that join."}, "search": ["the learned potential PET-MAD, with D3's dispersion, relaxed 32 placings, and has a work of separation of 3.44 J/m² for this one", "PdSi ends, before relaxing and in one cell of its face, in Pd₂Si, Si at 0.9 Å, Si at 1.7 Å, Pd₂Si at 2.5 Å", "TaSi₂ ends, before relaxing and in one cell of its face, in TaSi₂, TaSi₂ at 2.2 Å", "TaSi₂ is chiral, and the search may have laid it in either hand"], "other_endings": [], "bonding": "shortest distance across 2.35 Å (Si–Pd, the film's atom first); contacts within 1.17 times their covalent radii and 0.7 Å of both atoms' shortest: Si–Pd 14.1 per nm² at 2.35–2.76 Å, Si–Si 1.8 per nm² at 2.44–2.46 Å, Ta–Si 7.1 per nm² at 2.57–2.93 Å, Ta–Pd 6.2 per nm² at 2.96–3.11 Å", "structure": {"cell_A": [[0.0, 8.316, 0.0], [-13.645, 0.0, 0.0], [0.0, 0.0, 38.4]], "symbols": "Pd Pd Si Si Si Si Pd Pd Pd Pd Si Si Si Si Pd Pd Pd Pd Si Si Si Si Pd Pd Pd Pd Si Si Si Si Pd Pd Pd Pd Si Si Si Si Pd Pd Pd Pd Si Si Si Si Pd Pd Pd Pd Si Si Si Si Pd Pd Pd Pd Si Si Si Si Pd Pd Pd Pd Si Si Si Si Pd Pd Pd Pd Si Si Si Si Pd Pd Pd Pd Si Si Si Si Pd Pd Pd Pd Si Si Si Si Pd Pd Ta Si Si Ta Si Si Ta Si Si Ta Si Si Ta Si Si Ta Si Si Ta Si Si Ta Si Si Ta Si Si Ta Si Si Ta Si Si Ta Si Si Ta Si Si Ta Si Si Ta Si Si Ta Si Si Ta Si Si Ta Si Si Ta Si Si Ta Si Si Ta Si Si Ta Si Si Ta Si Si Ta Si Si Ta Si Si Ta Si Si Ta Si Si Ta Si Si Ta Si Si Ta Si Si Ta Si Si Ta Si Si Ta Si Si Ta Si Si Ta Si Si Ta Si Si", "substrate_atoms": 96, "positions_from_the_learned_potential_A": [[-7.68, 3.9, 7.36], [-9.39, 8.05, 7.37], [-7.68, 1.48, 7.44], [-7.68, 6.27, 7.98], [-9.38, 4.33, 8.91], [-9.38, 0.78, 9.5], [-7.67, 2.49, 9.82], [-9.38, 6.65, 9.85], [-7.68, 0.1, 11.36], [-9.38, 4.23, 11.37], [-7.68, 5.99, 11.61], [-7.68, 2.48, 12.19], [-9.38, 0.51, 13.07], [-9.36, 5.3, 13.7], [-7.7, 7.07, 13.91], [-9.39, 2.9, 13.94], [-7.54, 4.72, 15.49], [-9.32, 0.48, 15.5], [-7.67, 2.28, 15.72], [-7.72, 7.07, 16.45], [-9.33, 5.18, 17.17], [-9.11, 1.33, 18.18], [-7.79, 3.42, 17.93], [-9.78, 7.4, 17.93], [-4.27, 3.9, 7.36], [-5.98, 8.05, 7.37], [-4.27, 1.48, 7.44], [-4.27, 6.27, 7.98], [-5.97, 4.33, 8.91], [-5.97, 0.78, 9.5], [-4.26, 2.49, 9.82], [-5.97, 6.65, 9.85], [-4.27, 0.1, 11.36], [-5.97, 4.23, 11.37], [-4.26, 5.99, 11.61], [-4.26, 2.48, 12.19], [-5.97, 0.51, 13.07], [-5.99, 5.33, 13.6], [-4.26, 7.08, 13.84], [-5.98, 2.89, 13.9], [-4.36, 4.67, 15.41], [-6.02, 0.5, 15.47], [-4.26, 2.22, 15.73], [-4.38, 6.98, 16.18], [-5.82, 5.02, 17.54], [-5.89, 1.76, 17.69], [-3.89, 3.38, 17.91], [-5.85, 7.54, 17.96], [-0.86, 3.9, 7.36], [-2.57, 8.05, 7.37], [-0.86, 1.48, 7.44], [-0.86, 6.27, 7.98], [-2.56, 4.33, 8.91], [-2.55, 0.78, 9.5], [-0.85, 2.49, 9.82], [-2.56, 6.65, 9.85], [-0.85, 0.1, 11.36], [-2.56, 4.23, 11.37], [-0.85, 5.99, 11.61], [-0.85, 2.48, 12.19], [-2.56, 0.51, 13.07], [-2.53, 5.3, 13.67], [-0.85, 7.06, 13.92], [-2.55, 2.91, 13.92], [-0.74, 4.69, 15.49], [-2.54, 0.42, 15.43], [-0.82, 2.26, 15.76], [-0.88, 7.06, 16.48], [-2.57, 5.23, 17.1], [-2.48, 1.49, 17.53], [-0.99, 3.37, 18.01], [-2.96, 7.49, 17.99], [-11.09, 3.9, 7.36], [-12.8, 8.05, 7.37], [-11.09, 1.48, 7.44], [-11.09, 6.27, 7.98], [-12.8, 4.33, 8.91], [-12.79, 0.78, 9.5], [-11.08, 2.49, 9.82], [-12.79, 6.65, 9.85], [-11.09, 0.1, 11.36], [-12.79, 4.23, 11.37], [-11.09, 5.99, 11.61], [-11.09, 2.48, 12.19], [-12.79, 0.51, 13.07], [-12.8, 5.32, 13.63], [-11.07, 7.08, 13.85], [-12.79, 2.88, 13.91], [-11.21, 4.66, 15.49], [-12.81, 0.48, 15.49], [-11.06, 2.22, 15.72], [-11.21, 6.99, 16.17], [-12.74, 4.96, 17.54], [-12.64, 1.75, 17.76], [-10.65, 3.29, 17.92], [-12.66, 7.5, 18.02], [-4.58, 1.29, 30.94], [-2.29, 2.7, 31.03], [-6.88, 8.21, 31.04], [-5.72, 7.53, 28.8], [-5.72, 2.05, 28.8], [-3.44, 0.53, 28.8], [-6.86, 1.29, 26.6], [-4.63, 2.71, 26.62], [-4.54, 8.19, 26.62], [-4.59, 1.29, 24.45], [-2.27, 2.72, 24.43], [-6.9, 8.17, 24.44], [-5.73, 7.52, 22.24], [-5.75, 2.05, 22.25], [-3.45, 0.52, 22.24], [-6.9, 1.31, 20.02], [-4.69, 2.67, 20.08], [-4.57, 8.31, 20.01], [-9.13, 1.29, 30.94], [-6.84, 2.7, 31.03], [-11.43, 8.21, 31.04], [-10.27, 7.53, 28.8], [-10.27, 2.05, 28.8], [-7.99, 0.53, 28.8], [-11.41, 1.29, 26.6], [-9.18, 2.71, 26.62], [-9.09, 8.19, 26.62], [-9.14, 1.29, 24.45], [-6.81, 2.72, 24.45], [-11.46, 8.17, 24.44], [-10.28, 7.53, 22.26], [-10.31, 2.03, 22.25], [-7.97, 0.54, 22.27], [-11.37, 1.24, 19.98], [-9.2, 2.72, 20.16], [-9.02, 8.11, 20.12], [-6.86, 5.45, 30.94], [-4.56, 6.86, 31.03], [-9.15, 4.05, 31.04], [-8.0, 3.37, 28.8], [-8.0, 6.2, 28.8], [-5.72, 4.69, 28.8], [-9.13, 5.45, 26.6], [-6.91, 6.87, 26.62], [-6.82, 4.03, 26.62], [-6.86, 5.45, 24.44], [-4.55, 6.88, 24.43], [-9.19, 4.02, 24.44], [-7.99, 3.37, 22.28], [-8.02, 6.19, 22.24], [-5.7, 4.7, 22.23], [-9.13, 5.38, 20.0], [-6.91, 6.8, 20.04], [-6.81, 4.1, 20.06], [-0.03, 1.29, 30.94], [-11.38, 2.7, 31.03], [-2.33, 8.21, 31.04], [-1.17, 7.53, 28.8], [-1.18, 2.05, 28.8], [-12.54, 0.53, 28.8], [-2.31, 1.29, 26.6], [-0.08, 2.71, 26.62], [-13.64, 8.19, 26.62], [-0.04, 1.29, 24.44], [-11.37, 2.73, 24.43], [-2.36, 8.18, 24.44], [-1.18, 7.52, 22.27], [-1.19, 2.05, 22.25], [-12.54, 0.52, 22.2], [-2.34, 1.36, 20.06], [-0.02, 2.54, 20.08], [-0.11, 8.3, 20.05], [-11.4, 5.45, 30.94], [-9.11, 6.86, 31.03], [-0.06, 4.05, 31.04], [-12.54, 3.37, 28.8], [-12.55, 6.2, 28.8], [-10.27, 4.69, 28.8], [-0.04, 5.45, 26.6], [-11.45, 6.87, 26.62], [-11.37, 4.03, 26.62], [-11.41, 5.45, 24.44], [-9.09, 6.88, 24.43], [-0.08, 4.02, 24.43], [-12.54, 3.37, 22.23], [-12.55, 6.21, 22.22], [-10.25, 4.69, 22.22], [-0.02, 5.43, 20.02], [-11.36, 6.75, 20.02], [-11.43, 4.17, 20.04], [-2.31, 5.45, 30.94], [-0.01, 6.86, 31.03], [-4.6, 4.05, 31.04], [-3.45, 3.37, 28.8], [-3.45, 6.2, 28.8], [-1.17, 4.69, 28.8], [-4.59, 5.45, 26.6], [-2.36, 6.87, 26.62], [-2.27, 4.03, 26.62], [-2.31, 5.45, 24.44], [-13.64, 6.88, 24.44], [-4.63, 4.02, 24.43], [-3.45, 3.37, 22.25], [-3.48, 6.2, 22.22], [-1.16, 4.69, 22.24], [-4.61, 5.47, 19.95], [-2.27, 6.74, 20.11], [-2.33, 4.18, 20.03]], "relaxed_positions_A": [[-7.68, 3.9, 7.36], [-9.39, 8.05, 7.37], [-7.68, 1.48, 7.44], [-7.68, 6.27, 7.98], [-9.38, 4.33, 8.91], [-9.38, 0.78, 9.5], [-7.67, 2.49, 9.82], [-9.38, 6.65, 9.85], [-7.68, 0.1, 11.36], [-9.38, 4.23, 11.37], [-7.68, 5.99, 11.61], [-7.68, 2.48, 12.19], [-9.38, 0.51, 13.07], [-9.38, 5.29, 13.76], [-7.71, 7.06, 13.91], [-9.39, 2.9, 13.95], [-7.55, 4.72, 15.5], [-9.33, 0.49, 15.5], [-7.69, 2.29, 15.73], [-7.74, 7.09, 16.46], [-9.34, 5.17, 17.2], [-9.06, 1.32, 18.21], [-7.79, 3.42, 17.96], [-9.78, 7.4, 17.96], [-4.27, 3.9, 7.36], [-5.98, 8.05, 7.37], [-4.27, 1.48, 7.44], [-4.27, 6.27, 7.98], [-5.97, 4.33, 8.91], [-5.97, 0.78, 9.5], [-4.26, 2.49, 9.82], [-5.97, 6.65, 9.85], [-4.27, 0.1, 11.36], [-5.97, 4.23, 11.37], [-4.26, 5.99, 11.61], [-4.26, 2.48, 12.19], [-5.97, 0.51, 13.07], [-5.99, 5.33, 13.63], [-4.25, 7.08, 13.86], [-5.97, 2.89, 13.91], [-4.36, 4.69, 15.43], [-6.03, 0.52, 15.47], [-4.25, 2.23, 15.72], [-4.39, 7.02, 16.2], [-5.85, 5.01, 17.56], [-5.91, 1.76, 17.72], [-3.9, 3.4, 17.91], [-5.86, 7.53, 17.99], [-0.86, 3.9, 7.36], [-2.57, 8.05, 7.37], [-0.86, 1.48, 7.44], [-0.86, 6.27, 7.98], [-2.56, 4.33, 8.91], [-2.55, 0.78, 9.5], [-0.85, 2.49, 9.82], [-2.56, 6.65, 9.85], [-0.85, 0.1, 11.36], [-2.56, 4.23, 11.37], [-0.85, 5.99, 11.61], [-0.85, 2.48, 12.19], [-2.56, 0.51, 13.07], [-2.54, 5.3, 13.72], [-0.86, 7.05, 13.92], [-2.54, 2.91, 13.92], [-0.7, 4.69, 15.52], [-2.49, 0.45, 15.46], [-0.82, 2.29, 15.78], [-0.9, 7.06, 16.5], [-2.56, 5.24, 17.12], [-2.48, 1.49, 17.58], [-0.98, 3.36, 18.08], [-2.99, 7.48, 18.04], [-11.09, 3.9, 7.36], [-12.8, 8.05, 7.37], [-11.09, 1.48, 7.44], [-11.09, 6.27, 7.98], [-12.8, 4.33, 8.91], [-12.79, 0.78, 9.5], [-11.08, 2.49, 9.82], [-12.79, 6.65, 9.85], [-11.09, 0.1, 11.36], [-12.79, 4.23, 11.37], [-11.09, 5.99, 11.61], [-11.09, 2.48, 12.19], [-12.79, 0.51, 13.07], [-12.8, 5.31, 13.65], [-11.09, 7.08, 13.85], [-12.79, 2.87, 13.92], [-11.24, 4.67, 15.51], [-12.86, 0.49, 15.51], [-11.07, 2.22, 15.72], [-11.23, 7.02, 16.19], [-12.74, 4.94, 17.6], [-12.62, 1.74, 17.8], [-10.68, 3.28, 17.96], [-12.69, 7.48, 18.06], [-4.57, 1.3, 31.03], [-2.28, 2.71, 31.12], [-6.87, 8.22, 31.13], [-5.71, 7.53, 28.89], [-5.71, 2.05, 28.89], [-3.43, 0.54, 28.89], [-6.85, 1.3, 26.69], [-4.62, 2.72, 26.71], [-4.53, 8.19, 26.71], [-4.57, 1.3, 24.53], [-2.26, 2.74, 24.52], [-6.89, 8.18, 24.52], [-5.71, 7.52, 22.3], [-5.74, 2.04, 22.31], [-3.43, 0.53, 22.32], [-6.9, 1.32, 20.07], [-4.66, 2.68, 20.08], [-4.57, 8.3, 20.03], [-9.12, 1.3, 31.03], [-6.82, 2.71, 31.12], [-11.41, 8.22, 31.13], [-10.26, 7.53, 28.89], [-10.26, 2.05, 28.89], [-7.98, 0.54, 28.89], [-11.4, 1.3, 26.69], [-9.17, 2.72, 26.71], [-9.08, 8.19, 26.71], [-9.13, 1.3, 24.53], [-6.8, 2.73, 24.53], [-11.44, 8.18, 24.51], [-10.26, 7.54, 22.3], [-10.3, 2.04, 22.3], [-7.96, 0.56, 22.33], [-11.35, 1.23, 20.03], [-9.18, 2.72, 20.2], [-9.0, 8.11, 20.13], [-6.84, 5.46, 31.03], [-4.55, 6.87, 31.12], [-9.14, 4.06, 31.13], [-7.98, 3.38, 28.89], [-7.99, 6.21, 28.89], [-5.71, 4.7, 28.89], [-9.12, 5.45, 26.69], [-6.89, 6.88, 26.71], [-6.81, 4.04, 26.71], [-6.85, 5.46, 24.52], [-4.53, 6.89, 24.51], [-9.17, 4.02, 24.52], [-7.98, 3.38, 22.35], [-8.01, 6.19, 22.3], [-5.68, 4.71, 22.29], [-9.11, 5.4, 20.04], [-6.9, 6.86, 20.08], [-6.81, 4.1, 20.09], [-0.02, 1.3, 31.03], [-11.37, 2.71, 31.12], [-2.32, 8.22, 31.13], [-1.16, 7.53, 28.89], [-1.16, 2.05, 28.89], [-12.53, 0.54, 28.89], [-2.3, 1.3, 26.69], [-0.07, 2.72, 26.71], [-13.63, 8.19, 26.71], [-0.03, 1.29, 24.52], [-11.37, 2.73, 24.5], [-2.34, 8.18, 24.52], [-1.16, 7.52, 22.34], [-1.17, 2.05, 22.32], [-12.53, 0.52, 22.25], [-2.34, 1.34, 20.14], [-0.0, 2.48, 20.11], [-0.15, 8.27, 20.06], [-11.39, 5.46, 31.03], [-9.1, 6.87, 31.12], [-0.04, 4.06, 31.13], [-12.53, 3.38, 28.89], [-12.53, 6.21, 28.89], [-10.26, 4.7, 28.89], [-0.03, 5.45, 26.69], [-11.44, 6.88, 26.71], [-11.35, 4.04, 26.71], [-11.4, 5.45, 24.52], [-9.08, 6.88, 24.51], [-0.06, 4.02, 24.5], [-12.53, 3.4, 22.26], [-12.54, 6.23, 22.29], [-10.23, 4.71, 22.28], [-0.02, 5.43, 20.1], [-11.34, 6.77, 20.03], [-11.4, 4.22, 20.06], [-2.3, 5.46, 31.03], [-0.0, 6.87, 31.12], [-4.59, 4.06, 31.13], [-3.44, 3.38, 28.89], [-3.44, 6.21, 28.89], [-1.16, 4.7, 28.89], [-4.57, 5.45, 26.69], [-2.35, 6.88, 26.71], [-2.26, 4.04, 26.71], [-2.3, 5.46, 24.53], [-13.62, 6.88, 24.52], [-4.61, 4.03, 24.51], [-3.44, 3.34, 22.3], [-3.46, 6.21, 22.28], [-1.16, 4.69, 22.3], [-4.61, 5.49, 19.98], [-2.25, 6.73, 20.14], [-2.36, 4.19, 20.06]], "largest_force_eV_per_A": 0.035}, "run_times": ["structure search with the learned potential PET-MAD and D3 (204 atoms): 227 s on 16 vCPUs (Intel Xeon).", "r²SCAN+rVV10 relaxation of a slab in our DFT code, 3 runs (96 to 204 atoms): 104 to 1,223 s each on 16 vCPUs (AMD EPYC, Intel Xeon).", "r²SCAN+rVV10 single point of a slab in our DFT code (204 atoms): 676 s on 60 vCPUs (Intel Xeon).", "r²SCAN+rVV10 single point of a slab in our DFT code, 2 runs (96 to 108 atoms): 50 to 199 s each on 16 vCPUs (AMD EPYC, Intel Xeon)."]}